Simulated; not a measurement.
{"formula": "AuGe3Te4", "space_group": "Amm2", "property": "Bader charges", "method": {"name": "r²SCAN+rVV10, with Bader's analysis of the density", "program": "our DFT code", "known_error": "In our tests on over 100 crystals, our DFT code's and VASP's mean charges of an element differed by 0.01 e in the median, and by about 0.3 e at most, in perchlorates, where our DFT code's match a calculation with all the electrons."}, "notes": ["Sites are numbered by element in the order of the structure's list, and are given only where an element's atoms differ by 0.05 e or more.", "A Bader charge is not an oxidation state: in a salt it's usually smaller, and in an alloy it also counts how the atoms share the space.", "Our own script averages the atoms' charges, and gives any maximum of the density on a bond between two like atoms of a non-metal or metalloid to those atoms.", "Electrons between the atoms, as in an electride, count as an atom's unless the density has a maximum there.", "The values leave out spin–orbit coupling."], "values": {"mean_charges_e": {"Au": -0.2, "Ge": 0.37, "Te": -0.23}, "charges_of_unlike_sites_e": {"Ge1": 0.33, "Ge2": 0.39, "Te1": -0.18, "Te2": -0.19, "Te3": -0.28}, "mean_basin_volumes_Å3": {"Au": 23.2, "Ge": 19.6, "Te": 29.7}}, "structure": {"cell": {"a": 4.138, "b": 11.767, "c": 8.24}, "sites": [["Au", "2a", 0, 0, 0], ["Ge", "2a", 0, 0, 0.4989], ["Ge", "4e", 0.5, 0.2495, 0.2573], ["Te", "2b", 0.5, 0, 0.2439], ["Te", "2b", 0.5, 0, 0.7512], ["Te", "4d", 0, 0.2508, 0.9943]], "relaxed_in": "r²SCAN+rVV10", "starting_structure": "a calculated one from the Alexandria database"}, "ground_state": {"method": "r²SCAN+rVV10", "program": "our DFT code", "energy_above_hull_meV_per_atom": 67, "magnetic_order": "none"}, "run_times": {"this_property": ["Our DFT code, r²SCAN+rVV10 single point with Bader charges (8 atoms, 432 k-points): 37 s on 4 vCPUs (AMD EPYC)."]}}